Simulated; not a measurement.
{"formula": "Fe2Ni", "space_group": "Pnma", "property": "magnetocrystalline anisotropy and orbital moments", "method": {"name": "r²SCAN with spin–orbit coupling, in the projected form, by second variation, summed by tetrahedra, without the spins' canting", "program": "dft", "known_error": "On 20 ferromagnetic metals in our tests, given their measured structures and orders, it had the measured easy direction for 16 and the anisotropy constant within a factor of two for 10, but another order can reverse its sign. r²SCAN has no unique form for spins that can tilt. On 60 random magnets with small cells, in the DFT code but with smearing, older PAW data and coarser k-meshes, the spin–orbit part in its multicollinear form, which we trust less, differed from the projected form's by a median of 21%, and had the other sign for 6."}, "notes": ["The anisotropy field is 2K/M, the magnetic hardness is √(K/μ₀M²), and the bound on the energy product is for a coercivity as large as that field.", "The anisotropy is for 0 K, and includes the dipolar energy. We haven't tested the orbital moments against measurements.", "An element's sites are numbered as they come in the structure.", "The remaining notes are on the crystal's structure and ground state.", "r²SCAN puts the magnetic metals Cr, Fe and Co too low in energy beside many of their compounds, so one that has been made can seem unstable, most of all where that element is among its competing phases.", "r²SCAN can give a metal moments that are too large, or that the real one lacks, and can choose the wrong order."], "values": {"anisotropy_constant_MJ_per_m3": 0.38, "anisotropy_energy_meV_per_magnetic_atom": 0.027, "easy_axis": "c", "hard_axis": "a", "direction_is_clear_of_the_k_point_error": true, "anisotropy_field_T": 0.44, "magnetic_hardness_parameter": 0.32, "bound_on_the_energy_product_kJ_per_m3": 599, "spin_magnetisation_T": 2.15, "orbital_moments_μB": {"spins along c": {"Fe1": 0.048, "Fe2": 0.056, "Ni": 0.056}, "spins along b": {"Fe1": 0.048, "Fe2": 0.055, "Ni": 0.055}}}, "structure": {"cell": {"a": 5.196, "b": 3.415, "c": 7.76}, "sites": [["Fe", "4c", 0.1266, 0.25, 0.0778], ["Fe", "4c", 0.1247, 0.25, 0.7407], ["Ni", "4c", 0.1217, 0.25, 0.414]], "relaxed_in": "r²SCAN", "starting_structure": "a calculated one from the Alexandria database"}, "ground_state": {"method": "r²SCAN", "program": "dft", "energy_above_hull_meV_per_atom": 53, "magnetic_order": "ferromagnetic"}, "notes_on_the_results": {"notes": ["Spin–orbit coupling is added to the collinear state by second variation. In r²SCAN the spin moments within atomic spheres are Fe1 2.90, Fe2 2.96, Ni 0.80 μB. The magnetic atoms are taken to be those of Fe1, Fe2 and Ni.", "The easiest direction is c. Spins along b cost 0.0270 meV per magnetic atom more, and along a, the hardest, 0.0279. The barrier between the first two is K = 0.377 MJ/m³, to within about 0.019 from the k-points and how they are summed.", "In meV per magnetic atom, the energy along b less that along c is made of +0.0306 from spin–orbit coupling in second variation with smearing, +0.0009 from removing the smearing and −0.0045 from the dipolar fields between the atoms (without a sample's shape). Half the change in each element's spin–orbit energy is Fe +0.0247, Ni +0.0057. That splits what two elements cause together equally between them, and would add up to the first part if second order were exact.", "Orbital moments are means over a site's atoms, projected on orthogonalised (Löwdin) atomic orbitals, in second variation, and positive where parallel to the atom's spin.", "The dipolar part is summed over the spin density of the run without spin–orbit coupling. It leaves out each atom's field on itself, taking an atom to be all the points that lie nearest to it.", "In its projected form, r²SCAN sees the spin density only along the direction that is being tested, so a tilt of the spins away from that direction has no exchange field. Symmetry lets the spins cant when they lie along some of these directions. The projected form leaves out the energy of that canting, which can exceed the whole anisotropy, and reverse its sign.", "The finest k-mesh has 3,080 points. The directions' energies are summed on it by tetrahedra, which have no smearing but converge more slowly with the k-mesh. The density, the spin and orbital moments and the elements' shares have a Gaussian smearing of 0.1 eV. The PAW data and the cutoff, of 561 eV, are the defaults of the DFT code.", "The remaining notes are on the crystal's structure and ground state.", "Another structure of this formula, one from Alexandria in space group Cmcm, lies 16 meV per atom below the crystal."]}, "run_times": {"this_property": ["r²SCAN single point (12 atoms, 385 k-points, spin-polarised): 44 s on 8 vCPUs (Intel Xeon).", "NumPy and SciPy, dipolar sum over the spin density: 7 s on 8 vCPUs (Intel Xeon).", "r²SCAN single point with force-theorem magnetic anisotropy, continued from the converged state (12 atoms, 385 k-points, 3,080-point k-mesh for the non-self-consistent bands, spin-polarised): 10 min on 8 vCPUs (Intel Xeon).", "Together these used 91 vCPU-minutes."]}}